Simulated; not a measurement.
{"formula": "Fe2Pd4Cu3", "space_group": "C2/m", "property": "magnetic ground state among collinear orders", "method": {"name": "r²SCAN", "program": "dft", "known_error": "On metals of V to Ni other than oxides and halides in our tests, it told rightly whether a magnet has a net moment or is an antiferromagnet in 82 of 96, made strong magnets' net moments 14% too large on average, and gave moments to 13 of 22 that have no magnetic order. Its competing phases and elements may have used any of our builds. Put on one zero, their energies agreed within 0.13 meV per atom in nine of ten, but about one magnetic run in fifty ended in another state."}, "notes": ["The moments are spins alone, and a site's is that within a sphere whose radius is about 0.4 of its atom's shortest bond.", "A label such as Pd1 counts that element's sites, in the structure's order.", "Moments that are too large can reverse the polarisation's sign, as they do in iron.", "r²SCAN puts the magnetic metals Cr, Fe and Co too low in energy beside many of their compounds, so one that has been made can seem unstable, most of all where that element is among its competing phases.", "In our tests r²SCAN made most magnetic metals' net moments too large, a few by over half. A weak moment can be several times too large, and even a large one may not be real."], "caution": "Some of these results are doubtful; see the notes after them.", "structure": {"cell": {"a": 8.122, "b": 3.834, "c": 7.926, "beta": 104.27}, "sites": [["Fe", "4i", 0.3281, 0, 0.7744], ["Pd", "4i", 0.0097, 0, 0.3322], ["Pd", "4i", 0.335, 0, 0.1125], ["Cu", "2a", 0, 0, 0], ["Cu", "4i", 0.3361, 0, 0.4506]], "relaxed_in": "r²SCAN", "starting_structure": "a calculated one from the Alexandria database"}, "values": {"magnetic_order": "ferromagnetic", "kind_of_order_is_decided_in_this_method": true, "net_moment_μB_per_formula_unit": 7.46, "magnetisation_T": 0.73, "site_moments_μB": {"Fe": 3.39, "Pd1": 0.21, "Pd2": 0.25, "Cu1": 0.04}, "spin_polarisation_at_fermi_level_percent": -43, "list_of_orders": [{"order": "parallel spins", "energy_meV_per_magnetic_atom": 0}, {"order": "spins opposed in none of the Fe–Fe pairs at 3.83 Å, none at 3.96 Å, none at 4.49 Å and all at 4.63 Å", "energy_meV_per_magnetic_atom": 67}, {"order": "spins opposed in none of the Fe–Fe pairs at 3.83 Å, all at 3.96 Å, none at 4.49 Å and none at 4.63 Å", "energy_meV_per_magnetic_atom": 70}, {"order": "spins opposed in none of the Fe–Fe pairs at 3.83 Å, none at 3.96 Å, all at 4.49 Å and none at 4.63 Å", "energy_meV_per_magnetic_atom": 94}, {"order": "spins opposed in all of the Fe–Fe pairs at 3.83 Å, none at 3.96 Å, half at 4.49 Å and half at 4.63 Å", "energy_meV_per_magnetic_atom": 156}]}, "ground_state": {"method": "r²SCAN", "program": "dft", "energy_above_hull_meV_per_atom": 34}, "notes_on_the_results": {"notes": ["By their coarse meshes of k-points, the list's energies can be several meV off.", "The polarisation is averaged over about 0.1 eV, and is negative since it favours the minority spin.", "This is the lowest state found from 14 collinear starts. The list's distances and energies, per Fe, are from rougher runs with fewer k-points, on the structure relaxed from parallel spins. With the two compared states relaxed and with the full k-points, the best other state lies 70 meV per Fe higher. The list leaves out further states, from +101 up."]}}